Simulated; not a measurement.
{"formula": "Sc2V4Al3C3", "space_group": "C2/c", "property": "relaxed structure and formation energy", "method": {"name": "r²SCAN", "program": "dft", "known_error": "On magnetic metals in our tests, it missed measured formation enthalpies by 0.08 eV per atom and volumes by 2% on average. Its competing phases and elements may have used any of our builds. Put on one zero, their energies agreed within 0.13 meV per atom in nine of ten, but about one magnetic run in fifty ended in another state."}, "notes": ["A learned potential took the relaxation's first steps, and DFT finished it. No distortion of lower symmetry was looked for, except any that an order of spins or orbitals brings, so the crystal may be unstable against one.", "The hull is built from a list of measured and predicted phases of these elements, in the same method. Most of those were relaxed by a learned potential and then loosely by DFT, which in a few left the potential's cell as it was.", "In our tests the cohesive energies of 22 transition metals missed by 0.4 eV per atom on average, and a compound carries its elements' errors in proportion.", "The states at the Fermi level are averaged over about 0.1 eV.", "A label such as V1 counts that element's sites, in the structure's order.", "The formation energy is relative to hcp Sc (ferromagnetic in r²SCAN, unlike the real metal; the moments lower that metal by about 40 meV per Sc atom), bcc V, fcc Al and graphite.", "Our list of phases has no other structure of this formula, so none was compared."], "caution": "Some of these results are doubtful; see the notes after them.", "structure": {"cell": {"a": 9.164, "b": 5.286, "c": 13.518, "beta": 103.43}, "sites": [["Sc", "8f", 0.0409, 0.0792, 0.8895], ["V", "8f", 0.1089, 0.4044, 0.0746], ["V", "8f", 0.2308, 0.4228, 0.4255], ["Al", "4e", 0, 0.427, 0.25], ["Al", "8f", 0.2449, 0.1591, 0.2516], ["C", "4c", 0.25, 0.25, 0], ["C", "8f", 0.0869, 0.2606, 0.5]], "relaxed_in": "r²SCAN", "before_relaxation": {"source": "a calculated one from the Open Quantum Materials Database", "space_group": "C2/c", "cell": {"a": 9.202, "b": 5.307, "c": 13.522, "beta": 103.46}, "sites": [["Sc", "8f", 0.0413, 0.0794, 0.8902], ["V", "8f", 0.1088, 0.4048, 0.0746], ["V", "8f", 0.2305, 0.4224, 0.4256], ["Al", "4e", 0, 0.4286, 0.25], ["Al", "8f", 0.2436, 0.1571, 0.2516], ["C", "4c", 0.25, 0.25, 0], ["C", "8f", 0.0864, 0.2591, 0.5]]}}, "values": {"formation_energy_eV_per_atom": -0.656, "energy_above_hull_meV_per_atom": 0, "cohesive_energy_eV_per_atom": 5.69, "band_gap_eV": 0.0, "states_at_fermi_level_per_eV_per_atom": 0.61, "unenhanced_sommerfeld_coefficient_mJ_per_K2_per_mol_of_atoms": 1.44, "density_g_per_cm3": 4.28, "volume_Å3_per_atom": 13.27, "magnetic_order": "ferromagnetic", "kind_of_order_is_decided_in_this_method": false, "net_moment_μB_per_formula_unit": 0.73, "dimensions_of_bonding": 3, "is_polar": false, "nearest_neighbours_Å": {"V–C": 1.99, "Sc–C": 2.31, "Al–Al": 2.64}, "neighbours": {"Sc": "3 C (2 at 2.31 and 1 at 2.32 Å), 8 V at 2.98 to 3.15 Å, 6 Al at 3.12 to 3.34 Å and 2 Sc at 3.35 and 3.67 Å", "V1 and V2": "3 C at 1.99 to 2.03 Å, 5 V at 2.68 to 3.11 Å, 3 Al at 2.75 to 2.79 Å and 4 Sc at 2.98 to 3.15 Å", "Al1 and Al2": "4 Al at 2.64 to 2.65 Å, 4 V at 2.75 to 2.79 Å and 4 Sc at 3.12 to 3.34 Å", "C1 and C2": "4 V at 1.99 to 2.03 Å and 2 Sc at 2.31 to 2.32 Å [CV₄Sc₂ octahedron, angles 83 to 102°]"}, "lowest_mixture_of_other_formulas": [{"formula": "V12Al3C8", "space_group": "P6_3/mcm", "share_of_atoms": 0.548, "formation_energy_eV_per_atom": -0.636, "structure_is_from": "the Materials Project"}, {"formula": "ScAl2", "space_group": "Fd-3m", "share_of_atoms": 0.179, "formation_energy_eV_per_atom": -0.53, "structure_is_from": "the Materials Project"}, {"formula": "Sc3AlC", "space_group": "Pm-3m", "share_of_atoms": 0.179, "formation_energy_eV_per_atom": -0.695, "structure_is_from": "the Materials Project"}, {"formula": "V2AlC", "space_group": "P6_3/mmc", "share_of_atoms": 0.095, "formation_energy_eV_per_atom": -0.59, "structure_is_from": "the Materials Project"}], "energy_above_that_mixture_meV_per_atom": -32}, "notes_on_the_results": {"notes": ["Through its 3 C, Sc shares edges with 1 Sc and 2 V, and corners with 1 Sc (Sc–C–Sc 180°) and 8 V. Through its 3 C, each V shares edges with 1 Sc and 2 V, and corners with 4 Sc and 5 V (V–C–V 95 to 180°). That count leaves out Al.", "The relaxed crystal is itself among the listed phases, one from OQMD.", "The magnetic order is undecided, since the lowest states are too close to rank with confidence. DFT often gives a metal weak moments that the real one lacks, so this one's may not be real."]}, "run_times": {"relaxation_and_ground_state": ["The learned potential PET-OMat, first guess at the structure, which DFT may not use (24 atoms): 8 s on 4 vCPUs (AMD EPYC).", "r²SCAN single point, 14 runs: from 11 s (24 atoms, 120 k-points, light settings) to 2.6 min (48 atoms, 60 k-points, spin-polarised, light settings) on 16 vCPUs (AMD EPYC), summing to 12 min.", "r²SCAN relaxation, 2 runs (24 atoms): 19 s (120 k-points, 4 steps) and 46 s (144 k-points, spin-polarised, 6 steps) on 16 vCPUs (AMD EPYC).", "r²SCAN single point with band energies (24 atoms, 300 k-points, bands at 234 k-points, spin-polarised): 92 s on 16 vCPUs (AMD EPYC).", "Together these used 3.9 vCPU-hours."]}}